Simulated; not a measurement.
{"formula": "Ta2PtSe4S2", "space_group": "C2/m", "property": "relaxed structure and formation energy", "method": {"name": "r²SCAN+rVV10", "program": "dft", "known_error": "On layered crystals in our tests, it missed measured formation enthalpies by 0.08 eV per atom and volumes by 1.9% on average. Its competing phases and elements may have used any of our builds. Put on one zero, their energies agreed within 0.13 meV per atom in nine of ten, but about one magnetic run in fifty ended in another state."}, "notes": ["A learned potential took the relaxation's first steps, and DFT finished it. No distortion of lower symmetry was looked for, except any that an order of spins or orbitals brings, so the crystal may be unstable against one.", "The values with spin–orbit coupling rest on a further run, with no atom moved. All the others leave it out.", "The hull is built from a list of measured and predicted phases of these elements, in the same method. Most of those were relaxed by a learned potential and then loosely by DFT, which in a few left the potential's cell as it was.", "In our tests the cohesive energies of 22 transition metals missed by 0.4 eV per atom on average, and a compound carries its elements' errors in proportion.", "The states at the Fermi level are averaged over about 0.1 eV.", "A label such as Se1 counts that element's sites, in the structure's order.", "The formation energy is relative to fcc Pt, bcc Ta, trigonal Se and orthorhombic S₈.", "Our list of phases has no other structure of this formula, so none was compared."], "values": {"formation_energy_eV_per_atom": -0.843, "energy_above_hull_meV_per_atom": 26, "cohesive_energy_eV_per_atom": 5.26, "band_gap_eV": 0.0, "states_at_fermi_level_per_eV_per_atom": 0.13, "unenhanced_sommerfeld_coefficient_mJ_per_K2_per_mol_of_atoms": 0.31, "density_g_per_cm3": 8.04, "volume_Å3_per_atom": 21.51, "magnetic_order": "none", "formation_energy_with_spin_orbit_eV_per_atom": -0.834, "band_gap_with_spin_orbit_eV": 0.0, "states_at_fermi_level_with_spin_orbit_per_eV_per_atom": 0.14, "dimensions_of_bonding": 2, "is_polar": false, "nearest_neighbours_Å": {"Pt–S": 2.34, "Pt–Se": 2.46, "Ta–S": 2.49, "Ta–Se": 2.61}, "neighbours": {"Pt": "2 S at 2.34 Å, 2 Se at 2.46 Å and 4 Ta at 3.26 Å [PtS₂Se₂ square, angles 85 to 95°]", "Ta": "2 S at 2.49 Å, 5 Se (2 at 2.61, 2 at 2.62 and 1 at 2.75 Å) and 2 Pt at 3.26 Å", "Se1": "1 Pt at 2.46 Å, 2 Ta at 2.61 Å and 1 Se at 3.13 Å", "Se2": "3 Ta (2 at 2.62 and 1 at 2.75 Å) and 1 Se at 3.13 Å", "S": "1 Pt at 2.34 Å and 2 Ta at 2.49 Å"}, "shortest_distances_of_other_pairs_Å": {"Pt–Pt": 3.35, "Ta–Ta": 3.35}, "lowest_mixture_of_other_formulas": [{"formula": "Ta2PtSe6", "space_group": "C2/m", "share_of_atoms": 0.38, "formation_energy_eV_per_atom": -0.783, "structure_is_by_analogy": true}, {"formula": "Ta27S50", "space_group": "P1", "share_of_atoms": 0.342, "formation_energy_eV_per_atom": -1.245, "structure_is_from": "the Materials Project"}, {"formula": "PtSe2", "space_group": "P-3m1", "share_of_atoms": 0.207, "formation_energy_eV_per_atom": -0.443, "structure_is_from": "the Materials Project"}, {"formula": "TaSe3", "space_group": "P2_1/m", "share_of_atoms": 0.071, "formation_energy_eV_per_atom": -0.762, "structure_is_from": "the Materials Project"}], "energy_above_that_mixture_meV_per_atom": 26}, "structure": {"cell": {"a": 12.453, "b": 3.349, "c": 10.565, "beta": 118.53}, "sites": [["Pt", "2a", 0, 0, 0], ["Ta", "4i", 0.3193, 0, 0.7112], ["Se", "4i", 0.2247, 0, 0.1302], ["Se", "4i", 0.3452, 0, 0.4672], ["S", "4i", 0.0158, 0, 0.2296]], "relaxed_in": "r²SCAN+rVV10", "before_relaxation": {"source": "a calculated one from the Open Quantum Materials Database", "space_group": "C2/m", "cell": {"a": 13.576, "b": 3.359, "c": 10.907, "beta": 121.28}, "sites": [["Pt", "2a", 0, 0, 0], ["Ta", "4i", 0.3221, 0, 0.7127], ["Se", "4i", 0.2142, 0, 0.1298], ["Se", "4i", 0.3377, 0, 0.4695], ["S", "4i", 0.024, 0, 0.2298]]}}, "notes_on_the_results": {"notes": ["Through its 2 Se and 2 S, Pt shares edges with 4 Ta. Through its 5 Se and 2 S, Ta shares faces with 2 Ta, and edges with 2 Pt and 2 Ta.", "The strongest bonds, judged by their lengths, form layers, and the shortest contact between those is Se–Se at 3.52 Å.", "No lower state came from starting with parallel spins.", "It has no gap, as the valence and conduction bands overlap, by at least 0.46 eV.", "With spin–orbit coupling it has no gap, as the valence and conduction bands overlap by at least 0.47 eV. Without it there is none, as they overlap by at least 0.46 eV. The two overlaps come from different k-points, so a change in them needn't all be the coupling's."]}, "run_times": {"relaxation_and_ground_state": ["The learned potential PET-MAD, first guess at the structure, which DFT may not use (9 atoms): 11 s on 4 vCPUs (AMD EPYC).", "r²SCAN+rVV10 single point, 2 runs (9 atoms): 13 s (225 k-points, light settings) and 14 s (54 k-points, spin-polarised) on 4 vCPUs (Intel Xeon).", "r²SCAN+rVV10 single point, 2 runs (9 atoms, 225 k-points, spin-polarised, light settings): 6 s each on 16 vCPUs (AMD EPYC).", "r²SCAN+rVV10 relaxation, 2 runs (9 atoms): 15 s (225 k-points, 10 steps) and 17 s (480 k-points, 6 steps) on 16 vCPUs (AMD EPYC).", "r²SCAN+rVV10 single point with band energies, 4 runs (9 atoms, 240 k-points): from 5 s (bands at 30 k-points) to 56 s (bands at 1,103 k-points) on 16 vCPUs, summing to 99 s.", "r²SCAN+rVV10 single point with density of states (9 atoms, 108 k-points, 864-point k-mesh for the density of states): 8 s on 16 vCPUs (Intel Xeon).", "r²SCAN+rVV10+SOC single point with density of states (9 atoms, 108 k-points, 864-point k-mesh for the density of states): 29 s on 16 vCPUs (AMD EPYC).", "r²SCAN+rVV10+SOC single point with band energies (9 atoms, 108 k-points, bands at 13 k-points): 9 s on 16 vCPUs (AMD EPYC).", "Together these used 53 vCPU-minutes."]}}